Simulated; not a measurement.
{"formula": "MgCoSi2O6", "space_group": "Pbca", "property": "Bader charges", "method": {"name": "r²SCAN+U (U = 2.3 eV on Co), with Bader's analysis of the density", "program": "our DFT code", "known_error": "In our tests on over 100 crystals, our DFT code's and VASP's mean charges of an element differed by 0.01 e in the median, and by about 0.3 e at most, in perchlorates, where our DFT code's match a calculation with all the electrons."}, "notes": ["Sites are numbered by element in the order of the structure's list, and are given only where an element's atoms differ by 0.05 e or more.", "A Bader charge is not an oxidation state: in a salt it's usually smaller, and in an alloy it also counts how the atoms share the space.", "Our own script averages the atoms' charges, and gives any maximum of the density on a bond between two like atoms of a non-metal or metalloid to those atoms.", "The remaining notes are on the crystal's structure and ground state.", "In our tests on oxides, the gap in r²SCAN with a U missed measured ones by 0.5 eV on average, and was about as often too wide as too narrow.", "r²SCAN+U can choose the wrong magnetic order, or give one to a crystal that really has none."], "caution": "The crystal's structure or ground state is in some doubt; see the notes after the results.", "structure": {"cell": {"a": 5.191, "b": 18.239, "c": 8.874}, "sites": [["Mg", "8c", 0.1293, 0.1243, 0.155], ["Co", "8c", 0.1366, 0.1235, 0.5129], ["Si", "8c", 0.0525, 0.7279, 0.6591], ["Si", "8c", 0.2061, 0.0266, 0.8364], ["O", "8c", 0.0403, 0.6837, 0.1629], ["O", "8c", 0.0494, 0.6899, 0.4968], ["O", "8c", 0.096, 0.5526, 0.6983], ["O", "8c", 0.1711, 0.1962, 0.727], ["O", "8c", 0.1932, 0.567, 0.985], ["O", "8c", 0.204, 0.5624, 0.3376]], "relaxed_in": "r²SCAN+U (U = 2.3 eV on Co)", "starting_structure": "a calculated one from the Materials Project"}, "values": {"mean_charges_e": {"Mg": 1.77, "Co": 1.43, "Si": 3.32, "O": -1.64}, "charges_of_unlike_sites_e": {"O1": -1.64, "O2": -1.6, "O3": -1.68, "O4": -1.68, "O5": -1.6, "O6": -1.64}, "mean_basin_volumes_Å3": {"Mg": 4.5, "Co": 10.1, "Si": 2.8, "O": 14.1}}, "ground_state": {"method": "r²SCAN+U", "program": "our DFT code", "energy_above_hull_meV_per_atom": 0, "magnetic_order": "antiferromagnetic", "kind_of_order_is_decided_in_this_method": false}, "notes_on_the_results": {"notes": ["The remaining notes are on the crystal's structure and ground state.", "The magnetic order is undecided, since the lowest states are too close to rank with confidence."]}, "run_times": {"this_property": ["Our DFT code, r²SCAN+U single point with Bader charges (80 atoms, 48 k-points, spin-polarised): 9.2 min on 16 vCPUs (Intel Xeon)."]}}